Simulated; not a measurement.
{"formula": "K2MgRh2O6", "space_group": "R-3", "property": "orbital make-up of the electronic states", "method": {"name": "r²SCAN, with Löwdin's projections of the states", "program": "our DFT code", "known_error": "In our tests on 61 crystals, our DFT code and VASP agreed within 0.05 eV on a centre and 1 point on a share nine times in ten, but another choice of orbitals often changes a share by 10 to 60% of itself, and typically moves a centre by 0.1 eV, or by 0.3 for an early metal's d and 0.7 for a metal's p."}, "notes": ["Our DFT code projects the states on free atoms' orbitals, made orthogonal by Löwdin's method, and our own script averages over energy, so counts and shares are approximate.", "A shell's centre is the mean energy of the middle 80% of its filled states, over all its element's atoms, and its marks are the means around their 10% and 90% points. Its count includes its share of the bonds, so a formally empty shell has one too.", "What a shell has below the lowest energy that is counted, as in the 2s bands of N, O and F, is left out, so its count can be short.", "Energies are from the Fermi level, and states are counted down to −12 eV, or −17 for K 3p. A shell may have gaps between its marks, so its centre is a mean and needn't be a level. Weight in a distant band can pull a mark far out, and the centre too.", "Densities of states are of both spins, and are converged to about 5%, except beside narrow peaks and in dips. Those at the Fermi level are averaged over about 0.1 eV, so beside a steep edge they take in its tail.", "The empty d shell of K isn't projected on, though those of Ca, Sr and Ba are. So the other atoms' figures take in part of that weight, and can read up to about a fifth higher than they would beside one of those three.", "The rest of the states lies in shells that aren't named, such as most elements' outer s, or in no orbital, as between the atoms. Most metals' empty p shells aren't projected on, so their neighbours' counts and shares take in part of that weight.", "The remaining notes are on the crystal's structure and ground state.", "Without a U, r²SCAN can turn an insulating oxide or halide with moments into a metal.", "r²SCAN can give a metal moments that are too large, or that the real one lacks, and can choose the wrong order."], "caution": "The crystal's structure or ground state is in some doubt; see the notes after the results.", "structure": {"cell": {"a": 5.244, "c": 18.683}, "sites": [["K", "6c", 0, 0, 0.1657], ["Mg", "3a", 0, 0, 0], ["Rh", "6c", 0, 0, 0.3353], ["O", "18f", 0.0047, 0.3469, 0.9441]], "relaxed_in": "r²SCAN", "starting_structure": "a calculated one, made by putting other elements into a structure from the Materials Project or the Crystallography Open Database and relaxing it with the learned potential PET-OMat"}, "values": {"filled_shells": {"K 3p": {"electrons_per_atom": 5.9, "centre_eV": -13.69, "lower_mark_eV": -14.3, "upper_mark_eV": -13.3}, "Rh 4d": {"electrons_per_atom": 7.0, "centre_eV": -3.26, "lower_mark_eV": -6.1, "upper_mark_eV": -0.5}, "O 2p": {"electrons_per_atom": 5.0, "centre_eV": -3.58, "lower_mark_eV": -5.9, "upper_mark_eV": -1.2}}, "states_at_the_fermi_level_per_eV_per_atom": 0.41, "mean_states_per_eV_per_atom_in_ranges_from_the_fermi_level": {"−1.5 to 0 eV": 0.58, "−0.3 to 0 eV": 0.32, "0 to 0.3 eV": 0.6, "0 to 1.5 eV": 0.12}, "shares_at_the_fermi_level_percent": {"Rh 4d": 57, "O 2p": 40, "the rest": 3}, "states_at_the_fermi_level_per_eV_per_atom_of_its_element": {"Rh 4d": 1.3, "O 2p": 0.3}}, "ground_state": {"method": "r²SCAN", "program": "our DFT code", "energy_above_hull_meV_per_atom": 48, "magnetic_order": "ferromagnetic", "kind_of_order_is_decided_in_this_method": false}, "notes_on_the_results": {"notes": ["Within 1.5 eV of the Fermi level the density of states, per eV and atom and averaged over about 0.1 eV, is highest (0.92) at −0.50 eV. It stays above half of that from −1.18 to −0.23 eV. Within 1.5 eV of the Fermi level it is lowest (0.000) at +1.25 eV.", "The remaining notes are on the crystal's structure and ground state.", "The magnetic order is undecided, since the lowest states are too close to rank with confidence.", "The Rh ions lie on a symmetry axis and, by a rough count from the net moment, may have their d level partly filled. Uniform strains that split it led to no clearly lower state, but no run started from a Jahn–Teller distortion that alternates from ion to ion. So r²SCAN could have missed a gap that needs such a distortion, or an order of the orbitals or charges.", "The ground state leaves out spin–orbit coupling, which is strong on Rh, and can change or remove the moments, and with them the order and any gap."]}, "run_times": {"this_property": ["Our DFT code, r²SCAN single point with density of states (11 atoms, 8×8×8 k-mesh, 15×15×15 k-mesh for the density of states, spin-polarised): 1.7 min on 16 vCPUs (Intel Xeon)."]}}